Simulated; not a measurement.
{"formula": "BaCrO4", "space_group": "Pnma", "property": "cell", "units": {"volume": "Å³ per atom", "a": "Å", "b": "Å", "c": "Å"}, "notes": ["A calculated cell leaves out zero-point and thermal expansion, unless its method names them.", "The starting structure is a calculated one from the Materials Project, with 24 atoms in the primitive cell.", "The ground states with a U are in PBE+U (U = 2.8 eV on Cr).", "A method without structure_from relaxed the crystal itself. Its time sums all of its runs on this crystal, with any search of magnetic orders. A method with structure_from starts from that ground state, whose runs its time leaves out, and so does one with relaxed_again_from, which then relaxes the crystal by its own method. Runs on elements and free atoms, which many crystals share, are mostly left out too. Machines differ, so like runs' times can differ severalfold. K-points are counted before symmetry."], "calculated": {"the local density approximation": [{"method": "LDA", "program": "our DFT code", "values": {"volume": 14.24, "a": 8.942, "b": 5.332, "c": 7.169}, "vCPU_hours": 0.28, "longest_run": "Our DFT code, LDA relaxation (24 atoms, 24 k-points, 13 steps): 2.1 min on 4 vCPUs (Intel Xeon)"}], "GGAs": [{"method": "AM05", "program": "VASP 6.6.1", "values": {"volume": 15.4, "a": 9.049, "b": 5.574, "c": 7.328}}, {"method": "BLYP", "program": "our DFT code", "values": {"volume": 16.81, "a": 9.213, "b": 5.826, "c": 7.517}, "vCPU_hours": 0.27, "longest_run": "Our DFT code, BLYP relaxation (24 atoms, 24 k-points, 10 steps): 1.9 min on 4 vCPUs (Intel Xeon)"}, {"method": "PBE", "program": "VASP 6.6.1", "values": {"volume": 16.02, "a": 9.132, "b": 5.677, "c": 7.415}}, {"method": "PBE", "program": "our DFT code", "values": {"volume": 16.03, "a": 9.13, "b": 5.679, "c": 7.419}, "vCPU_hours": 0.24, "longest_run": "Our DFT code, PBE relaxation (24 atoms, 24 k-points, 8 steps): 89 s on 4 vCPUs (Intel Xeon)"}, {"method": "PBEsol", "program": "our DFT code", "values": {"volume": 15.0, "a": 9.024, "b": 5.481, "c": 7.275}, "vCPU_hours": 0.26, "longest_run": "Our DFT code, PBEsol relaxation (24 atoms, 24 k-points, 11 steps): 1.9 min on 4 vCPUs (Intel Xeon)"}, {"method": "PBEsol", "program": "VASP 6.6.1", "values": {"volume": 15.0, "a": 9.033, "b": 5.478, "c": 7.278}}, {"method": "revPBE", "program": "our DFT code", "values": {"volume": 16.87, "a": 9.207, "b": 5.843, "c": 7.527}, "vCPU_hours": 0.24, "longest_run": "Our DFT code, revPBE relaxation (24 atoms, 24 k-points, 8 steps): 84 s on 4 vCPUs (Intel Xeon)"}, {"method": "RPBE", "program": "our DFT code", "values": {"volume": 17.15, "a": 9.234, "b": 5.894, "c": 7.564}, "vCPU_hours": 0.24, "longest_run": "Our DFT code, RPBE relaxation (24 atoms, 24 k-points, 8 steps): 85 s on 4 vCPUs (Intel Xeon)"}], "GGAs with dispersion forces": [{"method": "BEEF-vdW", "program": "VASP 6.6.1", "values": {"volume": 16.53, "a": 9.176, "b": 5.777, "c": 7.485}}, {"method": "optB86b-vdW", "program": "VASP 6.6.1", "values": {"volume": 15.22, "a": 9.074, "b": 5.511, "c": 7.303}}, {"method": "optB88-vdW", "program": "VASP 6.6.1", "values": {"volume": 15.4, "a": 9.098, "b": 5.545, "c": 7.328}}, {"method": "PBE+D3", "program": "our DFT code", "values": {"volume": 15.52, "a": 9.074, "b": 5.585, "c": 7.348}, "vCPU_hours": 0.24, "longest_run": "Our DFT code, PBE+D3 relaxation (24 atoms, 24 k-points, 7 steps): 70 s on 4 vCPUs (Intel Xeon)"}, {"method": "rev-vdW-DF2", "program": "VASP 6.6.1", "values": {"volume": 15.32, "a": 9.09, "b": 5.525, "c": 7.32}}, {"method": "revPBE+D3", "program": "our DFT code", "values": {"volume": 15.79, "a": 9.085, "b": 5.65, "c": 7.385}, "vCPU_hours": 0.34, "longest_run": "Our DFT code, revPBE+D3 relaxation (24 atoms, 24 k-points, 8 steps): 89 s on 4 vCPUs (Intel Xeon)"}, {"method": "rVV10", "program": "VASP 6.6.1", "values": {"volume": 15.54, "a": 9.134, "b": 5.557, "c": 7.349}}, {"method": "vdW-DF-cx", "program": "VASP 6.6.1", "values": {"volume": 15.1, "a": 9.05, "b": 5.496, "c": 7.285}}, {"method": "vdW-DF2", "program": "VASP 6.6.1", "values": {"volume": 16.59, "a": 9.244, "b": 5.74, "c": 7.505}}, {"method": "vdW-DF3-opt2", "program": "VASP 6.6.1", "values": {"volume": 15.18, "a": 9.075, "b": 5.499, "c": 7.3}}], "meta-GGAs": [{"method": "LAK", "program": "VASP 6.6.1", "values": {"volume": 15.67, "a": 9.156, "b": 5.564, "c": 7.382}}, {"method": "MS2", "program": "VASP 6.6.1", "values": {"volume": 15.38, "a": 9.099, "b": 5.528, "c": 7.337}}, {"method": "revTPSS", "program": "VASP 6.6.1", "values": {"volume": 15.43, "a": 9.12, "b": 5.526, "c": 7.349}}, {"method": "r²SCAN", "program": "our DFT code", "values": {"volume": 15.4, "a": 9.102, "b": 5.534, "c": 7.337}, "vCPU_hours": 0.32, "longest_run": "Our DFT code, r²SCAN single point (24 atoms, 24 k-points, spin-polarised): 93 s on 4 vCPUs (Intel Xeon)"}, {"method": "r²SCAN", "program": "VASP 6.6.1", "values": {"volume": 15.41, "a": 9.109, "b": 5.534, "c": 7.337}}, {"method": "r²SCAN", "program": "ABINIT 10.8.3", "values": {"volume": 15.53, "a": 9.149, "b": 5.535, "c": 7.36}}, {"method": "r²SCAN+D3", "program": "our DFT code", "values": {"volume": 15.18, "a": 9.08, "b": 5.494, "c": 7.303}, "vCPU_hours": 0.41, "longest_run": "Our DFT code, r²SCAN+D3 single point (24 atoms, 24 k-points, spin-polarised): 88 s on 4 vCPUs (Intel Xeon)"}, {"method": "r²SCAN+D4", "program": "our DFT code", "values": {"volume": 15.2, "a": 9.074, "b": 5.505, "c": 7.304}, "vCPU_hours": 0.39, "longest_run": "Our DFT code, r²SCAN+D4 single point (24 atoms, 24 k-points, spin-polarised): 92 s on 4 vCPUs (Intel Xeon)"}, {"method": "r²SCAN+rVV10", "program": "our DFT code", "values": {"volume": 15.05, "a": 9.066, "b": 5.469, "c": 7.282}, "vCPU_hours": 0.5, "longest_run": "Our DFT code, r²SCAN+rVV10 single point (24 atoms, 24 k-points, spin-polarised): 1.8 min on 4 vCPUs (Intel Xeon)"}, {"method": "SCAN", "program": "VASP 6.6.1", "values": {"volume": 15.27, "a": 9.086, "b": 5.511, "c": 7.32}}], "functionals with a Hubbard U": [{"method": "PBE+U", "program": "our DFT code", "values": {"volume": 16.04, "a": 9.129, "b": 5.683, "c": 7.419}, "vCPU_hours": 0.35, "longest_run": "Our DFT code, PBE+U relaxation (24 atoms, 24 k-points, 8 steps): 2.0 min on 4 vCPUs (Intel Xeon)"}], "hybrid functionals": [{"method": "B3LYP", "program": "our DFT code", "values": {"volume": 16.23, "a": 9.146, "b": 5.727, "c": 7.436}, "vCPU_hours": 3.5, "longest_run": "Our DFT code, B3LYP relaxation (24 atoms, 12 k-points, 9 steps): 6.1 min on 16 vCPUs (AMD EPYC)"}, {"method": "HSE06", "program": "our DFT code", "values": {"volume": 15.61, "a": 9.081, "b": 5.608, "c": 7.354}, "vCPU_hours": 4.8, "longest_run": "Our DFT code, HSE06 relaxation (24 atoms, 12 k-points, 7 steps): 9.2 min on 16 vCPUs (Intel Xeon)"}, {"method": "HSE06+D3", "program": "our DFT code", "values": {"volume": 15.0, "a": 9, "b": 5.503, "c": 7.268}, "vCPU_hours": 3.4, "longest_run": "Our DFT code, HSE06+D3 relaxation (24 atoms, 12 k-points, 7 steps): 4.5 min on 16 vCPUs (AMD EPYC)"}, {"method": "HSEsol", "program": "our DFT code", "values": {"volume": 14.88, "a": 8.985, "b": 5.478, "c": 7.254}, "vCPU_hours": 2.8, "longest_run": "Our DFT code, HSEsol relaxation (24 atoms, 12 k-points, 8 steps): 4.0 min on 16 vCPUs (AMD EPYC)"}, {"method": "PBE0", "program": "our DFT code", "values": {"volume": 15.57, "a": 9.079, "b": 5.601, "c": 7.35}, "vCPU_hours": 3.4, "longest_run": "Our DFT code, PBE0 relaxation (24 atoms, 12 k-points, 7 steps): 5.0 min on 16 vCPUs (AMD EPYC)"}, {"method": "r²SCAN0", "program": "our DFT code", "values": {"volume": 15.2, "a": 9.052, "b": 5.518, "c": 7.304}, "vCPU_hours": 3.3, "longest_run": "Our DFT code, r²SCAN0 relaxation (24 atoms, 12 k-points, 7 steps): 4.4 min on 16 vCPUs (AMD EPYC)"}, {"method": "r²SCANh", "program": "our DFT code", "values": {"volume": 15.32, "a": 9.081, "b": 5.528, "c": 7.323}, "vCPU_hours": 2.2, "longest_run": "Our DFT code, r²SCANh relaxation (24 atoms, 12 k-points, 6 steps): 2.8 min on 16 vCPUs (AMD EPYC)"}]}, "without_a_value": [{"methods": ["r²SCAN-L in VASP"], "why": "Our set-up doesn't run it."}, {"methods": ["OFR2 in VASP"], "why": "Our set-up doesn't run it."}, {"methods": ["AFQMC on the volume, on r²SCAN in our DFT code"], "why": "Our set-up doesn't run it: The RPA that corrects AFQMC could outlast the 20 hours that a run is given here. That limit goes by the cell's volume and electrons, the number of its symmetry operations, and an estimate of its k-mesh, which changes in steps, so that a slightly larger cell can be within it. It is reached sooner with the d shell of Cr."}]}